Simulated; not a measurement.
{"series": "Ions by the loss of X from RuX, in the gas", "what_changes": "the ligand X", "about": "These values are gathered from the members' own records, and the series may have further members that aren't given here. A pair of members is compared in the methods that have both. The methods disagree on it if two put it in opposite orders, each by more than any stated margin, and it's otherwise too close to tell if one is within that margin. Signs are counted likewise. A percentage is null where the mean size is within the margin. Agreement between methods doesn't show that they're right.", "quantities": [{"quantity": "the threshold at 0 K of dissociative attachment, with the electron on what is lost, in eV", "methods_and_checks": ["A threshold is the least energy that an electron has to bring for the parts at rest, with no barrier or resonance calculated, and a negative one means that the step gives out energy. Single points in PySCF, in a triple-zeta basis with diffuse functions (quadruple zeta for CCSD(T)), on ωB97X-D3(BJ) structures, with a shared spin–orbit shift and, unless the value is vertical, zero-point energy. A member may never have been made. Each ion has the lowest form that any start reached. Other isomers weren't searched for, and may lie lower. Thresholds of attachment aren't checked against measurements."], "members": [{"member": "e⁻ + RuCp → Ru + Cp⁻ (X = Cp)", "note": "CCSD(T) is unsure, since its triples move it by 0.61 eV for this value. One determinant may give only part of the spin–orbit lowering of the free Ru, so thresholds that produce it may be too high.", "ωB97M-V": 1.54, "PBE0-D3(BJ)": 1.35, "r²SCAN-D4": 1.43, "B2GP-PLYP-D3(BJ)": 1.59, "CCSD(T)": 1.6}, {"member": "e⁻ + Ru(MeCp) → Ru + MeCp⁻ (X = MeCp, methylcyclopentadienyl)", "note": "CCSD(T) is unsure, since its triples move it by 0.62 eV for this value. One determinant may give only part of the spin–orbit lowering of the free Ru, so thresholds that produce it may be too high.", "ωB97M-V": 1.65, "PBE0-D3(BJ)": 1.48, "r²SCAN-D4": 1.57, "B2GP-PLYP-D3(BJ)": 1.76, "CCSD(T)": 1.75}, {"member": "e⁻ + Ru(EtCp) → Ru + EtCp⁻ (X = EtCp, ethylcyclopentadienyl)", "note": "CCSD(T) is unsure, since its triples move it by 0.62 eV for this value. One determinant may give only part of the spin–orbit lowering of the free Ru, so thresholds that produce it may be too high.", "ωB97M-V": 1.61, "PBE0-D3(BJ)": 1.43, "r²SCAN-D4": 1.51, "B2GP-PLYP-D3(BJ)": 1.71, "CCSD(T)": 1.7}, {"member": "e⁻ + Ru(iPrCp) → Ru + iPrCp⁻ (X = iPrCp, isopropylcyclopentadienyl)", "note": "One determinant may give only part of the spin–orbit lowering of the free Ru, so thresholds that produce it may be too high.", "ωB97M-V": 1.59, "PBE0-D3(BJ)": 1.42, "r²SCAN-D4": 1.49, "B2GP-PLYP-D3(BJ)": 1.7}, {"member": "e⁻ + Ru(allyl) → Ru + allyl⁻ (X = allyl, allyl)", "note": "One determinant may give only part of the spin–orbit lowering of the free Ru, so thresholds that produce it may be too high.", "ωB97M-V": 2.29, "PBE0-D3(BJ)": 2.2, "r²SCAN-D4": 2.32, "B2GP-PLYP-D3(BJ)": 2.41, "CCSD(T)": 2.35}, {"member": "e⁻ + RuH → Ru + H⁻ (X = H)", "note": "One determinant may give only part of the spin–orbit lowering of the free Ru, so thresholds that produce it may be too high.", "ωB97M-V": 1.97, "PBE0-D3(BJ)": 1.98, "r²SCAN-D4": 2.03, "B2GP-PLYP-D3(BJ)": 2.02, "CCSD(T)": 1.91}, {"member": "e⁻ + RuMe → Ru + CH3⁻ (X = Me)", "note": "One determinant may give only part of the spin–orbit lowering of the free Ru, so thresholds that produce it may be too high.", "ωB97M-V": 2.29, "PBE0-D3(BJ)": 2.3, "r²SCAN-D4": 2.36, "B2GP-PLYP-D3(BJ)": 2.27, "CCSD(T)": 2.18}, {"member": "e⁻ + RuEt → Ru + C2H5⁻ (X = Et)", "note": "One start of RuEt rearranged or fell apart, and ended 0.5 eV lower in the search's def2-SVP. The values are for the intact form. One determinant may give only part of the spin–orbit lowering of the free Ru, so thresholds that produce it may be too high.", "ωB97M-V": 2.39, "PBE0-D3(BJ)": 2.44, "r²SCAN-D4": 2.53, "B2GP-PLYP-D3(BJ)": 2.43, "CCSD(T)": 2.33}, {"member": "e⁻ + RuF → Ru + F⁻ (X = F)", "note": "The spin–orbit shift, which is only rough for a transition metal's ions, is 0.17 eV for this value. One determinant may give only part of the spin–orbit lowering of the free Ru, so thresholds that produce it may be too high.", "ωB97M-V": 1.22, "PBE0-D3(BJ)": 0.98, "r²SCAN-D4": 1.09, "B2GP-PLYP-D3(BJ)": 0.91, "CCSD(T)": 0.92}, {"member": "e⁻ + RuCl → Ru + Cl⁻ (X = Cl)", "note": "The spin–orbit shift, which is only rough for a transition metal's ions, is 0.16 eV for this value. One determinant may give only part of the spin–orbit lowering of the free Ru, so thresholds that produce it may be too high.", "ωB97M-V": 0.36, "PBE0-D3(BJ)": 0.17, "r²SCAN-D4": 0.19, "B2GP-PLYP-D3(BJ)": 0.16, "CCSD(T)": 0.12}, {"member": "e⁻ + RuBr → Ru + Br⁻ (X = Br)", "note": "The spin–orbit shift, which is only rough for a transition metal's ions, is 0.17 eV for this value. One determinant may give only part of the spin–orbit lowering of the free Ru, so thresholds that produce it may be too high.", "ωB97M-V": 0.16, "PBE0-D3(BJ)": -0.02, "r²SCAN-D4": -0.02, "B2GP-PLYP-D3(BJ)": 0.0, "CCSD(T)": -0.08}, {"member": "e⁻ + RuI → Ru + I⁻ (X = I)", "note": "One determinant may give only part of the spin–orbit lowering of the free Ru, so thresholds that produce it may be too high.", "ωB97M-V": -0.2, "PBE0-D3(BJ)": -0.39, "r²SCAN-D4": -0.35, "B2GP-PLYP-D3(BJ)": -0.3, "CCSD(T)": -0.38}, {"member": "e⁻ + Ru(NH2) → Ru + NH2⁻ (X = NH2, amido)", "note": "One determinant may give only part of the spin–orbit lowering of the free Ru, so thresholds that produce it may be too high.", "ωB97M-V": 2.15, "PBE0-D3(BJ)": 2.08, "r²SCAN-D4": 2.16, "B2GP-PLYP-D3(BJ)": 2.0, "CCSD(T)": 1.92}, {"member": "e⁻ + Ru(NMe2) → Ru + NMe2⁻ (X = NMe2, dimethylamido)", "note": "One determinant may give only part of the spin–orbit lowering of the free Ru, so thresholds that produce it may be too high.", "ωB97M-V": 1.86, "PBE0-D3(BJ)": 1.79, "r²SCAN-D4": 1.9, "B2GP-PLYP-D3(BJ)": 1.83, "CCSD(T)": 1.79}, {"member": "e⁻ + Ru(OH) → Ru + OH⁻ (X = OH, hydroxo)", "note": "One determinant may give only part of the spin–orbit lowering of the free Ru, so thresholds that produce it may be too high.", "ωB97M-V": 1.75, "PBE0-D3(BJ)": 1.61, "r²SCAN-D4": 1.74, "B2GP-PLYP-D3(BJ)": 1.52, "CCSD(T)": 1.48}, {"member": "e⁻ + Ru(OMe) → Ru + OCH3⁻ (X = OMe, methoxo)", "note": "One determinant may give only part of the spin–orbit lowering of the free Ru, so thresholds that produce it may be too high.", "ωB97M-V": 1.42, "PBE0-D3(BJ)": 1.26, "r²SCAN-D4": 1.42, "B2GP-PLYP-D3(BJ)": 1.28, "CCSD(T)": 1.25}, {"member": "e⁻ + Ru(O2CH) → Ru + O2CH⁻ (X = O2CH, formato)", "note": "One determinant may give only part of the spin–orbit lowering of the free Ru, so thresholds that produce it may be too high.", "ωB97M-V": 0.52, "PBE0-D3(BJ)": 0.22, "r²SCAN-D4": 0.28, "B2GP-PLYP-D3(BJ)": 0.28, "CCSD(T)": 0.29}, {"member": "e⁻ + Ru(OAc) → Ru + OAc⁻ (X = OAc, acetato)", "note": "One determinant may give only part of the spin–orbit lowering of the free Ru, so thresholds that produce it may be too high.", "ωB97M-V": 0.69, "PBE0-D3(BJ)": 0.4, "r²SCAN-D4": 0.47, "B2GP-PLYP-D3(BJ)": 0.45, "CCSD(T)": 0.44}, {"member": "e⁻ + Ru(acac) → Ru + acac⁻ (X = acac, acetylacetonato)", "note": "The quartet of Ru(acac) lies too close to its doublet to be sure of its spin. One determinant may give only part of the spin–orbit lowering of the free Ru, so thresholds that produce it may be too high.", "ωB97M-V": 0.75, "PBE0-D3(BJ)": 0.52, "r²SCAN-D4": 0.7, "B2GP-PLYP-D3(BJ)": 0.57, "CCSD(T)": 0.57}, {"member": "e⁻ + Ru(Me-amd) → Ru + Me-amd⁻ (X = Me-amd, N,N'-dimethylacetamidinato)", "note": "The doublet of Ru(Me-amd) lies too close to its quartet to be sure of its spin. One determinant may give only part of the spin–orbit lowering of the free Ru, so thresholds that produce it may be too high.", "ωB97M-V": 1.29, "PBE0-D3(BJ)": 1.1, "r²SCAN-D4": 1.14, "B2GP-PLYP-D3(BJ)": 1.19, "CCSD(T)": 1.15}, {"member": "e⁻ + Ru(dmae) → Ru + dmae⁻ (X = dmae, 2-dimethylaminoethoxo)", "note": "The quartet of Ru(dmae) lies too close to its doublet to be sure of its spin. In the reference determinant of CCSD(T), Ru(dmae) is a mixture of spins (⟨S²⟩ is 0.94, against 0.75 for a pure doublet), which makes CCSD(T) and B2GP-PLYP-D3(BJ) less sure. Its own record has more doubts.", "ωB97M-V": 1.66, "PBE0-D3(BJ)": 1.37, "r²SCAN-D4": 1.55, "B2GP-PLYP-D3(BJ)": 1.52, "CCSD(T)": 1.59}], "agreement": {"margin": 0.05, "all methods": {"on_each_member's_sign": {"agree": 20, "disagree": 1}, "on_each_pair's_order": {"agree": 191, "disagree": 8, "too_close_to_tell": 11}}, "PBE0-D3(BJ) against ωB97M-V": {"on_each_member's_sign": {"agree": 20, "disagree": 0, "too_close_to_tell": 1}, "on_each_pair's_order": {"agree": 201, "disagree": 0, "too_close_to_tell": 9}, "mean_difference": -0.156, "mean_absolute_difference_as_percent_of_the_mean_size": 11.6, "mean_absolute_difference_in_changes_between_members_as_percent_of_their_mean_size": 13.0}, "r²SCAN-D4 against ωB97M-V": {"on_each_member's_sign": {"agree": 20, "disagree": 0, "too_close_to_tell": 1}, "on_each_pair's_order": {"agree": 202, "disagree": 0, "too_close_to_tell": 8}, "mean_difference": -0.069, "mean_absolute_difference_as_percent_of_the_mean_size": 7.3, "mean_absolute_difference_in_changes_between_members_as_percent_of_their_mean_size": 14.2}, "B2GP-PLYP-D3(BJ) against ωB97M-V": {"on_each_member's_sign": {"agree": 20, "disagree": 0, "too_close_to_tell": 1}, "on_each_pair's_order": {"agree": 195, "disagree": 6, "too_close_to_tell": 9}, "mean_difference": -0.079, "mean_absolute_difference_as_percent_of_the_mean_size": 9.6, "mean_absolute_difference_in_changes_between_members_as_percent_of_their_mean_size": 18.7}, "CCSD(T) against ωB97M-V": {"on_each_member's_sign": {"agree": 19, "disagree": 1}, "on_each_pair's_order": {"agree": 178, "disagree": 4, "too_close_to_tell": 8}, "mean_difference": -0.124, "mean_absolute_difference_as_percent_of_the_mean_size": 11.2, "mean_absolute_difference_in_changes_between_members_as_percent_of_their_mean_size": 16.7}}}, {"quantity": "the threshold at 0 K of dissociative ionisation, in eV", "methods_and_checks": ["A threshold is the least energy that an electron has to bring for the parts at rest, with no barrier or resonance calculated, and a negative one means that the step gives out energy. Single points in PySCF, in a triple-zeta basis with diffuse functions (quadruple zeta for CCSD(T)), on ωB97X-D3(BJ) structures, with a shared spin–orbit shift and, unless the value is vertical, zero-point energy. A member may never have been made. Each ion has the lowest form that any start reached. Other isomers weren't searched for, and may lie lower. The check that follows covers only the members that are marked as within it. On 16 measured thresholds of dissociative ionisation (of halomethanes, three hydrides and three carbonyls), ωB97M-V is off by a mean of 0.25 eV (2.1%), which passes the limit of 3% that was set beforehand, as do its trends."], "members": [{"member": "e⁻ + RuCp → Ru⁺ + Cp + 2 e⁻ (X = Cp)", "note": "ωB97M-V is 0.42 eV from CCSD(T) for this value, so the main value is unsure. CCSD(T) is unsure, since its triples move it by 0.87 eV for this value. Its own record has more doubts.", "ωB97M-V": 10.21, "PBE0-D3(BJ)": 10.39, "r²SCAN-D4": 10.63, "B2GP-PLYP-D3(BJ)": 10.58, "CCSD(T)": 10.62}, {"member": "e⁻ + Ru(MeCp) → Ru⁺ + MeCp + 2 e⁻ (X = MeCp, methylcyclopentadienyl)", "note": "ωB97M-V is 0.48 eV from CCSD(T) for this value, so the main value is unsure. CCSD(T) is unsure, since its triples move it by 0.89 eV for this value. Its own record has more doubts.", "ωB97M-V": 10.14, "PBE0-D3(BJ)": 10.34, "r²SCAN-D4": 10.59, "B2GP-PLYP-D3(BJ)": 10.57, "CCSD(T)": 10.62}, {"member": "e⁻ + Ru(EtCp) → Ru⁺ + EtCp + 2 e⁻ (X = EtCp, ethylcyclopentadienyl)", "note": "ωB97M-V is 0.49 eV from CCSD(T) for this value, so the main value is unsure. CCSD(T) is unsure, since its triples move it by 0.89 eV for this value. Its own record has more doubts.", "ωB97M-V": 10.16, "PBE0-D3(BJ)": 10.35, "r²SCAN-D4": 10.6, "B2GP-PLYP-D3(BJ)": 10.59, "CCSD(T)": 10.64}, {"member": "e⁻ + Ru(iPrCp) → Ru⁺ + iPrCp + 2 e⁻ (X = iPrCp, isopropylcyclopentadienyl)", "note": "One determinant may give only part of the spin–orbit lowering of the free Ru⁺, so thresholds that produce it may be too high.", "ωB97M-V": 10.18, "PBE0-D3(BJ)": 10.38, "r²SCAN-D4": 10.62, "B2GP-PLYP-D3(BJ)": 10.62}, {"member": "e⁻ + Ru(dmpd) → Ru⁺ + dmpd + 2 e⁻ (X = dmpd, 2,4-dimethylpentadienyl)", "note": "ωB97M-V is 0.54 eV from CCSD(T) for this value, so the main value is unsure. CCSD(T) is unsure, since its triples move it by 0.98 eV for this value. Its own record has more doubts.", "ωB97M-V": 9.92, "PBE0-D3(BJ)": 10.19, "r²SCAN-D4": 10.5, "B2GP-PLYP-D3(BJ)": 10.51, "CCSD(T)": 10.46}, {"member": "e⁻ + Ru(allyl) → Ru⁺ + allyl + 2 e⁻ (X = allyl, allyl)", "note": "ωB97M-V is 0.38 eV from CCSD(T) for this value, so the main value is unsure. CCSD(T) is unsure, since its triples move it by 0.77 eV for this value. Its own record has more doubts.", "ωB97M-V": 9.66, "PBE0-D3(BJ)": 9.91, "r²SCAN-D4": 10.17, "B2GP-PLYP-D3(BJ)": 10.03, "CCSD(T)": 10.04}, {"member": "e⁻ + RuH → Ru⁺ + H + 2 e⁻ (X = H)", "note": "The spin–orbit shift, which is only rough for a transition metal's ions, is 0.16 eV for this value. One determinant may give only part of the spin–orbit lowering of the free Ru⁺, so thresholds that produce it may be too high.", "ωB97M-V": 9.62, "PBE0-D3(BJ)": 9.87, "r²SCAN-D4": 10.22, "B2GP-PLYP-D3(BJ)": 9.68, "CCSD(T)": 9.84}, {"member": "e⁻ + RuMe → Ru⁺ + CH3 + 2 e⁻ (X = Me)", "note": "One determinant may give only part of the spin–orbit lowering of the free Ru⁺, so thresholds that produce it may be too high.", "ωB97M-V": 9.23, "PBE0-D3(BJ)": 9.54, "r²SCAN-D4": 9.74, "B2GP-PLYP-D3(BJ)": 9.37, "CCSD(T)": 9.44}, {"member": "e⁻ + RuEt → Ru⁺ + C2H5 + 2 e⁻ (X = Et)", "note": "One start of RuEt rearranged or fell apart, and ended 0.5 eV lower in the search's def2-SVP. The values are for the intact form. One determinant may give only part of the spin–orbit lowering of the free Ru⁺, so thresholds that produce it may be too high.", "ωB97M-V": 9.03, "PBE0-D3(BJ)": 9.36, "r²SCAN-D4": 9.6, "B2GP-PLYP-D3(BJ)": 9.24, "CCSD(T)": 9.32}, {"member": "e⁻ + RuF → Ru⁺ + F + 2 e⁻ (X = F)", "note": "One determinant may give only part of the spin–orbit lowering of the free Ru⁺, so thresholds that produce it may be too high.", "ωB97M-V": 11.44, "PBE0-D3(BJ)": 11.51, "r²SCAN-D4": 11.89, "B2GP-PLYP-D3(BJ)": 11.42, "CCSD(T)": 11.47}, {"member": "e⁻ + RuCl → Ru⁺ + Cl + 2 e⁻ (X = Cl)", "note": "One determinant may give only part of the spin–orbit lowering of the free Ru⁺, so thresholds that produce it may be too high.", "ωB97M-V": 10.82, "PBE0-D3(BJ)": 11.0, "r²SCAN-D4": 11.27, "B2GP-PLYP-D3(BJ)": 10.82, "CCSD(T)": 10.85}, {"member": "e⁻ + RuBr → Ru⁺ + Br + 2 e⁻ (X = Br)", "note": "The spin–orbit shift, which is only rough for a transition metal's ions, is 0.13 eV for this value. One determinant may give only part of the spin–orbit lowering of the free Ru⁺, so thresholds that produce it may be too high.", "ωB97M-V": 10.27, "PBE0-D3(BJ)": 10.56, "r²SCAN-D4": 10.82, "B2GP-PLYP-D3(BJ)": 10.39, "CCSD(T)": 10.39}, {"member": "e⁻ + RuI → Ru⁺ + I + 2 e⁻ (X = I)", "note": "The spin–orbit shift, which is only rough for a transition metal's ions, is 0.42 eV for this value. One determinant may give only part of the spin–orbit lowering of the free Ru⁺, so thresholds that produce it may be too high.", "ωB97M-V": 9.6, "PBE0-D3(BJ)": 9.89, "r²SCAN-D4": 10.17, "B2GP-PLYP-D3(BJ)": 9.77, "CCSD(T)": 9.77}, {"member": "e⁻ + Ru(NH2) → Ru⁺ + NH2 + 2 e⁻ (X = NH2, amido)", "note": "One determinant may give only part of the spin–orbit lowering of the free Ru⁺, so thresholds that produce it may be too high.", "ωB97M-V": 9.7, "PBE0-D3(BJ)": 9.93, "r²SCAN-D4": 10.2, "B2GP-PLYP-D3(BJ)": 9.79, "CCSD(T)": 9.86}, {"member": "e⁻ + Ru(NMe2) → Ru⁺ + NMe2 + 2 e⁻ (X = NMe2, dimethylamido)", "note": "One determinant may give only part of the spin–orbit lowering of the free Ru⁺, so thresholds that produce it may be too high.", "ωB97M-V": 9.21, "PBE0-D3(BJ)": 9.5, "r²SCAN-D4": 9.81, "B2GP-PLYP-D3(BJ)": 9.45, "CCSD(T)": 9.51}, {"member": "e⁻ + Ru(OH) → Ru⁺ + OH + 2 e⁻ (X = OH, hydroxo)", "note": "One determinant may give only part of the spin–orbit lowering of the free Ru⁺, so thresholds that produce it may be too high.", "ωB97M-V": 10.33, "PBE0-D3(BJ)": 10.5, "r²SCAN-D4": 10.86, "B2GP-PLYP-D3(BJ)": 10.41, "CCSD(T)": 10.47}, {"member": "e⁻ + Ru(OMe) → Ru⁺ + OCH3 + 2 e⁻ (X = OMe, methoxo)", "note": "One determinant may give only part of the spin–orbit lowering of the free Ru⁺, so thresholds that produce it may be too high.", "ωB97M-V": 9.76, "PBE0-D3(BJ)": 9.94, "r²SCAN-D4": 10.32, "B2GP-PLYP-D3(BJ)": 9.94, "CCSD(T)": 10.01}, {"member": "e⁻ + Ru(O2CH) → Ru⁺ + O2CH + 2 e⁻ (X = O2CH, formato)", "note": "One determinant may give only part of the spin–orbit lowering of the free Ru⁺, so thresholds that produce it may be too high.", "ωB97M-V": 10.9, "PBE0-D3(BJ)": 10.87, "r²SCAN-D4": 11.0, "B2GP-PLYP-D3(BJ)": 11.04, "CCSD(T)": 11.08}, {"member": "e⁻ + Ru(OAc) → Ru⁺ + OAc + 2 e⁻ (X = OAc, acetato)", "note": "One determinant may give only part of the spin–orbit lowering of the free Ru⁺, so thresholds that produce it may be too high.", "ωB97M-V": 10.8, "PBE0-D3(BJ)": 10.73, "r²SCAN-D4": 10.85, "B2GP-PLYP-D3(BJ)": 10.77, "CCSD(T)": 10.91}, {"member": "e⁻ + Ru(acac) → Ru⁺ + acac + 2 e⁻ (X = acac, acetylacetonato)", "note": "CCSD(T) is unsure, since its triples move it by 0.66 eV for this value. The quartet of Ru(acac) lies too close to its doublet to be sure of its spin. Its own record has more doubts.", "ωB97M-V": 10.35, "PBE0-D3(BJ)": 10.52, "r²SCAN-D4": 10.92, "B2GP-PLYP-D3(BJ)": 10.53, "CCSD(T)": 10.53}, {"member": "e⁻ + Ru(Me-amd) → Ru⁺ + Me-amd + 2 e⁻ (X = Me-amd, N,N'-dimethylacetamidinato)", "note": "The doublet of Ru(Me-amd) lies too close to its quartet to be sure of its spin. One determinant may give only part of the spin–orbit lowering of the free Ru⁺, so thresholds that produce it may be too high.", "ωB97M-V": 9.85, "PBE0-D3(BJ)": 9.98, "r²SCAN-D4": 10.22, "B2GP-PLYP-D3(BJ)": 10.12, "CCSD(T)": 10.11}, {"member": "e⁻ + Ru(dmae) → Ru⁺ + dmae + 2 e⁻ (X = dmae, 2-dimethylaminoethoxo)", "note": "ωB97M-V is 0.37 eV from CCSD(T) for this value, so the main value is unsure. CCSD(T) is unsure, since its triples move it by 0.65 eV for this value. Its own record has more doubts.", "ωB97M-V": 10.27, "PBE0-D3(BJ)": 10.24, "r²SCAN-D4": 10.57, "B2GP-PLYP-D3(BJ)": 10.5, "CCSD(T)": 10.64}], "agreement": {"margin": 0.05, "all methods": {"on_each_member's_sign": {"agree": 22, "disagree": 0}, "on_each_pair's_order": {"agree": 179, "disagree": 28, "too_close_to_tell": 24}}, "PBE0-D3(BJ) against ωB97M-V": {"on_each_member's_sign": {"agree": 22, "disagree": 0}, "on_each_pair's_order": {"agree": 203, "disagree": 6, "too_close_to_tell": 22}, "mean_difference": 0.184, "mean_absolute_difference_as_percent_of_the_mean_size": 1.9, "mean_absolute_difference_in_changes_between_members_as_percent_of_their_mean_size": 18.2}, "r²SCAN-D4 against ωB97M-V": {"on_each_member's_sign": {"agree": 22, "disagree": 0}, "on_each_pair's_order": {"agree": 201, "disagree": 4, "too_close_to_tell": 26}, "mean_difference": 0.46, "mean_absolute_difference_as_percent_of_the_mean_size": 4.6, "mean_absolute_difference_in_changes_between_members_as_percent_of_their_mean_size": 22.2}, "B2GP-PLYP-D3(BJ) against ωB97M-V": {"on_each_member's_sign": {"agree": 22, "disagree": 0}, "on_each_pair's_order": {"agree": 193, "disagree": 18, "too_close_to_tell": 20}, "mean_difference": 0.213, "mean_absolute_difference_as_percent_of_the_mean_size": 2.2, "mean_absolute_difference_in_changes_between_members_as_percent_of_their_mean_size": 28.3}, "CCSD(T) against ωB97M-V": {"on_each_member's_sign": {"agree": 21, "disagree": 0}, "on_each_pair's_order": {"agree": 182, "disagree": 12, "too_close_to_tell": 16}, "mean_difference": 0.253, "mean_absolute_difference_as_percent_of_the_mean_size": 2.5, "mean_absolute_difference_in_changes_between_members_as_percent_of_their_mean_size": 24.2}}}, {"quantity": "the threshold at 0 K of dissociative attachment, with the electron on what remains, in eV", "methods_and_checks": ["A threshold is the least energy that an electron has to bring for the parts at rest, with no barrier or resonance calculated, and a negative one means that the step gives out energy. Single points in PySCF, in a triple-zeta basis with diffuse functions (quadruple zeta for CCSD(T)), on ωB97X-D3(BJ) structures, with a shared spin–orbit shift and, unless the value is vertical, zero-point energy. A member may never have been made. Each ion has the lowest form that any start reached. Other isomers weren't searched for, and may lie lower. Thresholds of attachment aren't checked against measurements."], "members": [{"member": "e⁻ + RuCp → Ru⁻ + Cp (X = Cp)", "note": "One determinant may give only part of the spin–orbit lowering of the free Ru⁻, so thresholds that produce it may be too high.", "ωB97M-V": 2.38, "PBE0-D3(BJ)": 2.31, "r²SCAN-D4": 2.28, "B2GP-PLYP-D3(BJ)": 2.57, "CCSD(T)": 2.38}, {"member": "e⁻ + Ru(MeCp) → Ru⁻ + MeCp (X = MeCp, methylcyclopentadienyl)", "note": "One determinant may give only part of the spin–orbit lowering of the free Ru⁻, so thresholds that produce it may be too high.", "ωB97M-V": 2.31, "PBE0-D3(BJ)": 2.25, "r²SCAN-D4": 2.23, "B2GP-PLYP-D3(BJ)": 2.55, "CCSD(T)": 2.37}, {"member": "e⁻ + Ru(EtCp) → Ru⁻ + EtCp (X = EtCp, ethylcyclopentadienyl)", "note": "One determinant may give only part of the spin–orbit lowering of the free Ru⁻, so thresholds that produce it may be too high.", "ωB97M-V": 2.33, "PBE0-D3(BJ)": 2.27, "r²SCAN-D4": 2.25, "B2GP-PLYP-D3(BJ)": 2.58, "CCSD(T)": 2.4}, {"member": "e⁻ + Ru(iPrCp) → Ru⁻ + iPrCp (X = iPrCp, isopropylcyclopentadienyl)", "note": "One determinant may give only part of the spin–orbit lowering of the free Ru⁻, so thresholds that produce it may be too high.", "ωB97M-V": 2.35, "PBE0-D3(BJ)": 2.29, "r²SCAN-D4": 2.27, "B2GP-PLYP-D3(BJ)": 2.6}, {"member": "e⁻ + Ru(dmpd) → Ru⁻ + dmpd (X = dmpd, 2,4-dimethylpentadienyl)", "note": "CCSD(T) is unsure, since its triples move it by 0.66 eV for this value. One determinant may give only part of the spin–orbit lowering of the free Ru⁻, so thresholds that produce it may be too high. Its own record has more doubts.", "ωB97M-V": 2.1, "PBE0-D3(BJ)": 2.11, "r²SCAN-D4": 2.15, "B2GP-PLYP-D3(BJ)": 2.5, "CCSD(T)": 2.22}, {"member": "e⁻ + Ru(allyl) → Ru⁻ + allyl (X = allyl, allyl)", "note": "One determinant may give only part of the spin–orbit lowering of the free Ru⁻, so thresholds that produce it may be too high.", "ωB97M-V": 1.83, "PBE0-D3(BJ)": 1.82, "r²SCAN-D4": 1.82, "B2GP-PLYP-D3(BJ)": 2.01, "CCSD(T)": 1.8}, {"member": "e⁻ + RuH → Ru⁻ + H (X = H)", "note": "One determinant may give only part of the spin–orbit lowering of the free Ru⁻, so thresholds that produce it may be too high.", "ωB97M-V": 1.79, "PBE0-D3(BJ)": 1.78, "r²SCAN-D4": 1.86, "B2GP-PLYP-D3(BJ)": 1.67, "CCSD(T)": 1.6}, {"member": "e⁻ + RuMe → Ru⁻ + CH3 (X = Me)", "note": "One determinant may give only part of the spin–orbit lowering of the free Ru⁻, so thresholds that produce it may be too high.", "ωB97M-V": 1.4, "PBE0-D3(BJ)": 1.45, "r²SCAN-D4": 1.39, "B2GP-PLYP-D3(BJ)": 1.36, "CCSD(T)": 1.2}, {"member": "e⁻ + RuEt → Ru⁻ + C2H5 (X = Et)", "note": "One start of RuEt rearranged or fell apart, and ended 0.5 eV lower in the search's def2-SVP. The values are for the intact form. One determinant may give only part of the spin–orbit lowering of the free Ru⁻, so thresholds that produce it may be too high.", "ωB97M-V": 1.2, "PBE0-D3(BJ)": 1.28, "r²SCAN-D4": 1.25, "B2GP-PLYP-D3(BJ)": 1.23, "CCSD(T)": 1.08}, {"member": "e⁻ + RuF → Ru⁻ + F (X = F)", "note": "ωB97M-V is 0.37 eV from CCSD(T) for this value, so the main value is unsure. The spin–orbit shift, which is only rough for a transition metal's ions, is 0.16 eV for this value. Its own record has more doubts.", "ωB97M-V": 3.61, "PBE0-D3(BJ)": 3.42, "r²SCAN-D4": 3.54, "B2GP-PLYP-D3(BJ)": 3.41, "CCSD(T)": 3.23}, {"member": "e⁻ + RuCl → Ru⁻ + Cl (X = Cl)", "note": "ωB97M-V is 0.39 eV from CCSD(T) for this value, so the main value is unsure. The spin–orbit shift, which is only rough for a transition metal's ions, is 0.11 eV for this value. Its own record has more doubts.", "ωB97M-V": 3.0, "PBE0-D3(BJ)": 2.92, "r²SCAN-D4": 2.92, "B2GP-PLYP-D3(BJ)": 2.81, "CCSD(T)": 2.61}, {"member": "e⁻ + RuBr → Ru⁻ + Br (X = Br)", "note": "One determinant may give only part of the spin–orbit lowering of the free Ru⁻, so thresholds that produce it may be too high.", "ωB97M-V": 2.45, "PBE0-D3(BJ)": 2.47, "r²SCAN-D4": 2.47, "B2GP-PLYP-D3(BJ)": 2.38, "CCSD(T)": 2.15}, {"member": "e⁻ + RuI → Ru⁻ + I (X = I)", "note": "The spin–orbit shift, which is only rough for a transition metal's ions, is 0.28 eV for this value. One determinant may give only part of the spin–orbit lowering of the free Ru⁻, so thresholds that produce it may be too high.", "ωB97M-V": 1.77, "PBE0-D3(BJ)": 1.8, "r²SCAN-D4": 1.82, "B2GP-PLYP-D3(BJ)": 1.76, "CCSD(T)": 1.53}, {"member": "e⁻ + Ru(NH2) → Ru⁻ + NH2 (X = NH2, amido)", "note": "One determinant may give only part of the spin–orbit lowering of the free Ru⁻, so thresholds that produce it may be too high.", "ωB97M-V": 1.87, "PBE0-D3(BJ)": 1.85, "r²SCAN-D4": 1.85, "B2GP-PLYP-D3(BJ)": 1.78, "CCSD(T)": 1.62}, {"member": "e⁻ + Ru(NMe2) → Ru⁻ + NMe2 (X = NMe2, dimethylamido)", "note": "One determinant may give only part of the spin–orbit lowering of the free Ru⁻, so thresholds that produce it may be too high.", "ωB97M-V": 1.38, "PBE0-D3(BJ)": 1.42, "r²SCAN-D4": 1.46, "B2GP-PLYP-D3(BJ)": 1.44, "CCSD(T)": 1.27}, {"member": "e⁻ + Ru(OH) → Ru⁻ + OH (X = OH, hydroxo)", "note": "One determinant may give only part of the spin–orbit lowering of the free Ru⁻, so thresholds that produce it may be too high.", "ωB97M-V": 2.5, "PBE0-D3(BJ)": 2.42, "r²SCAN-D4": 2.51, "B2GP-PLYP-D3(BJ)": 2.4, "CCSD(T)": 2.23}, {"member": "e⁻ + Ru(OMe) → Ru⁻ + OCH3 (X = OMe, methoxo)", "note": "One determinant may give only part of the spin–orbit lowering of the free Ru⁻, so thresholds that produce it may be too high.", "ωB97M-V": 1.94, "PBE0-D3(BJ)": 1.86, "r²SCAN-D4": 1.97, "B2GP-PLYP-D3(BJ)": 1.92, "CCSD(T)": 1.76}, {"member": "e⁻ + Ru(O2CH) → Ru⁻ + O2CH (X = O2CH, formato)", "note": "One determinant may give only part of the spin–orbit lowering of the free Ru⁻, so thresholds that produce it may be too high.", "ωB97M-V": 3.07, "PBE0-D3(BJ)": 2.78, "r²SCAN-D4": 2.65, "B2GP-PLYP-D3(BJ)": 3.03, "CCSD(T)": 2.84}, {"member": "e⁻ + Ru(OAc) → Ru⁻ + OAc (X = OAc, acetato)", "note": "One determinant may give only part of the spin–orbit lowering of the free Ru⁻, so thresholds that produce it may be too high.", "ωB97M-V": 2.97, "PBE0-D3(BJ)": 2.64, "r²SCAN-D4": 2.49, "B2GP-PLYP-D3(BJ)": 2.75, "CCSD(T)": 2.66}, {"member": "e⁻ + Ru(acac) → Ru⁻ + acac (X = acac, acetylacetonato)", "note": "The quartet of Ru(acac) lies too close to its doublet to be sure of its spin. One determinant may give only part of the spin–orbit lowering of the free Ru⁻, so thresholds that produce it may be too high.", "ωB97M-V": 2.52, "PBE0-D3(BJ)": 2.43, "r²SCAN-D4": 2.57, "B2GP-PLYP-D3(BJ)": 2.52, "CCSD(T)": 2.29}, {"member": "e⁻ + Ru(Me-amd) → Ru⁻ + Me-amd (X = Me-amd, N,N'-dimethylacetamidinato)", "note": "The doublet of Ru(Me-amd) lies too close to its quartet to be sure of its spin. One determinant may give only part of the spin–orbit lowering of the free Ru⁻, so thresholds that produce it may be too high.", "ωB97M-V": 2.03, "PBE0-D3(BJ)": 1.89, "r²SCAN-D4": 1.86, "B2GP-PLYP-D3(BJ)": 2.11, "CCSD(T)": 1.87}, {"member": "e⁻ + Ru(dmae) → Ru⁻ + dmae (X = dmae, 2-dimethylaminoethoxo)", "note": "The quartet of Ru(dmae) lies too close to its doublet to be sure of its spin. In the reference determinant of CCSD(T), Ru(dmae) is a mixture of spins (⟨S²⟩ is 0.94, against 0.75 for a pure doublet), which makes CCSD(T) and B2GP-PLYP-D3(BJ) less sure. Its own record has more doubts.", "ωB97M-V": 2.44, "PBE0-D3(BJ)": 2.16, "r²SCAN-D4": 2.21, "B2GP-PLYP-D3(BJ)": 2.49, "CCSD(T)": 2.4}], "agreement": {"margin": 0.05, "all methods": {"on_each_member's_sign": {"agree": 22, "disagree": 0}, "on_each_pair's_order": {"agree": 179, "disagree": 26, "too_close_to_tell": 26}}, "PBE0-D3(BJ) against ωB97M-V": {"on_each_member's_sign": {"agree": 22, "disagree": 0}, "on_each_pair's_order": {"agree": 205, "disagree": 5, "too_close_to_tell": 21}, "mean_difference": -0.0736, "mean_absolute_difference_as_percent_of_the_mean_size": 4.2, "mean_absolute_difference_in_changes_between_members_as_percent_of_their_mean_size": 18.2}, "r²SCAN-D4 against ωB97M-V": {"on_each_member's_sign": {"agree": 22, "disagree": 0}, "on_each_pair's_order": {"agree": 201, "disagree": 5, "too_close_to_tell": 25}, "mean_difference": -0.0645, "mean_absolute_difference_as_percent_of_the_mean_size": 4.5, "mean_absolute_difference_in_changes_between_members_as_percent_of_their_mean_size": 22.3}, "B2GP-PLYP-D3(BJ) against ωB97M-V": {"on_each_member's_sign": {"agree": 22, "disagree": 0}, "on_each_pair's_order": {"agree": 192, "disagree": 18, "too_close_to_tell": 21}, "mean_difference": 0.0286, "mean_absolute_difference_as_percent_of_the_mean_size": 5.7, "mean_absolute_difference_in_changes_between_members_as_percent_of_their_mean_size": 28.1}, "CCSD(T) against ωB97M-V": {"on_each_member's_sign": {"agree": 21, "disagree": 0}, "on_each_pair's_order": {"agree": 181, "disagree": 12, "too_close_to_tell": 17}, "mean_difference": -0.161, "mean_absolute_difference_as_percent_of_the_mean_size": 8.3, "mean_absolute_difference_in_changes_between_members_as_percent_of_their_mean_size": 24.3}}}]}